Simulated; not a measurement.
{"formula": "RhPd3Si2", "space_group": "Pmc2_1", "property": "relaxed structure and formation energy", "method": {"name": "r²SCAN", "program": "dft", "known_error": "On alloys and other crystals with few anions or none in our tests, it missed measured formation enthalpies by 0.05 eV per atom and volumes by 1.5% on average. Its competing phases and elements may have used any of our builds. Put on one zero, their energies agreed within 0.13 meV per atom in nine of ten, but about one magnetic run in fifty ended in another state."}, "notes": ["A learned potential took the relaxation's first steps, and DFT finished it. No distortion of lower symmetry was looked for, except any that an order of spins or orbitals brings, so the crystal may be unstable against one.", "The hull is built from a list of measured and predicted phases of these elements, in the same method. Most of those were relaxed by a learned potential and then loosely by DFT, which in a few left the potential's cell as it was.", "In our tests the cohesive energies of 22 transition metals missed by 0.4 eV per atom on average, and a compound carries its elements' errors in proportion.", "The states at the Fermi level are averaged over about 0.1 eV.", "A label such as Pd1 counts that element's sites, in the structure's order.", "The formation energy is relative to fcc Rh, fcc Pd (ferromagnetic in r²SCAN, unlike the real metal; the moments lower that metal by about 10 meV per Pd atom) and diamond Si.", "Our list of phases has no other structure of this formula, so none was compared."], "values": {"formation_energy_eV_per_atom": -0.704, "energy_above_hull_meV_per_atom": 15, "cohesive_energy_eV_per_atom": 5.22, "band_gap_eV": 0.0, "states_at_fermi_level_per_eV_per_atom": 0.24, "unenhanced_sommerfeld_coefficient_mJ_per_K2_per_mol_of_atoms": 0.56, "density_g_per_cm3": 9.54, "volume_Å3_per_atom": 13.87, "magnetic_order": "none", "dimensions_of_bonding": 3, "is_polar": true, "nearest_neighbours_Å": {"Pd–Si": 2.35, "Rh–Si": 2.42}, "neighbours": {"Rh": "5 Si (1 at 2.42, 2 at 2.49 and 2 at 2.81 Å) and 6 Pd at 2.84 to 3.04 Å", "Pd1": "4 Si (1 at 2.38, 1 at 2.44 and 2 at 2.50 Å), 6 Pd (2 at 2.74, 2 at 2.79 and 2 at 2.91 Å) and 2 Rh at 2.87 and 3.04 Å [distorted cuboctahedron]", "Pd2": "4 Si (1 at 2.35 and 3 at 2.43 Å), 4 Pd (2 at 2.74, 1 at 2.87 and 1 at 3.00 Å) and 4 Rh (2 at 2.84 and 2 at 2.92 Å) [distorted cuboctahedron]", "Pd3": "5 Si (1 at 2.48, 2 at 2.51 and 2 at 2.86 Å), 8 Pd at 2.79 to 3.20 Å and 2 Rh at 3.15 Å", "Si1": "8 Pd (6 at 2.38 to 2.51 and 2 at 2.86 Å) and 1 Rh at 2.42 Å", "Si2": "5 Pd at 2.35 to 2.50 Å and 4 Rh (2 at 2.49 and 2 at 2.81 Å)"}, "shortest_distances_of_other_pairs_Å": {"Rh–Rh": 3.19, "Si–Si": 3.48}, "lowest_mixture_of_other_formulas": [{"formula": "Pd2Si", "space_group": "P-62m", "share_of_atoms": 0.5, "formation_energy_eV_per_atom": -0.683, "structure_is_from": "the Materials Project"}, {"formula": "RhPdSi", "space_group": "F-43m", "share_of_atoms": 0.5, "formation_energy_eV_per_atom": -0.755, "structure_is_from": "Alexandria"}], "energy_above_that_mixture_meV_per_atom": 15}, "structure": {"cell": {"a": 3.82, "b": 7.37, "c": 5.913}, "sites": [["Rh", "2a", 0, 0.081, 0], ["Pd", "2a", 0, 0.321, 0.3826], ["Pd", "2b", 0.5, 0.1852, 0.6695], ["Pd", "2b", 0.5, 0.4172, 0.0592], ["Si", "2a", 0, 0.3637, 0.7925], ["Si", "2b", 0.5, 0.1246, 0.2649]], "relaxed_in": "r²SCAN", "before_relaxation": {"source": "a calculated one from the Alexandria database", "space_group": "Pmc2_1", "cell": {"a": 3.872, "b": 7.451, "c": 5.901}, "sites": [["Rh", "2a", 0, 0.0781, 0], ["Pd", "2a", 0, 0.3205, 0.3821], ["Pd", "2b", 0.5, 0.1856, 0.6718], ["Pd", "2b", 0.5, 0.42, 0.0611], ["Si", "2a", 0, 0.3636, 0.7954], ["Si", "2b", 0.5, 0.1249, 0.2638]]}}, "notes_on_the_results": {"notes": ["The relaxed crystal is itself among the listed phases, one from Alexandria.", "No lower state came from starting with parallel or opposed spins."]}, "run_times": {"relaxation_and_ground_state": ["The learned potential PET-MAD, first guess at the structure, which DFT may not use (12 atoms): 12 s on 4 vCPUs (AMD EPYC).", "r²SCAN single point, 7 runs (12 atoms): from 17 s (200 k-points, light settings) to 48 s (540 k-points) on 4 vCPUs, summing to 3.7 min.", "r²SCAN single point, 5 runs (spin-polarised, light settings): from 15 s (12 atoms, 200 k-points) to 26 s (24 atoms, 100 k-points) on 16 vCPUs (AMD EPYC), summing to 1.7 min.", "r²SCAN relaxation (12 atoms, 240 k-points, 6 steps): 17 s on 16 vCPUs (AMD EPYC).", "r²SCAN single point with band energies (12 atoms, 280 k-points, bands at 250 k-points): 20 s on 16 vCPUs (AMD EPYC).", "Together these used 53 vCPU-minutes."]}}